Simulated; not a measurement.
{"formula": "Pb2NbO2(SeO3)2Cl", "space_group": "P2_1", "property": "relaxed structure and ground state", "method": {"name": "revPBE", "program": "dft", "in_general": "The crystal is relaxed with density functional theory in a plane-wave PAW code, using revPBE, a GGA functional, with spin. DFT starts from a learned potential's guess (PET-MAD or PET-OMat) where that lies near the starting structure, and from the starting structure too where the guess goes far. A few collinear magnetic orders are tried wherever a moment survives, and the relaxation keeps the starting symmetry unless such an order lowers it. All this is at 0 K, for perfectly ordered crystals, without zero-point energy, spin–orbit coupling, a Hubbard U or long-range dispersion forces.", "caveats": ["Spin–orbit coupling, which is left out, may narrow this gap. In our tests on 186 insulators with lead, pooled over methods from PBE and r²SCAN to hybrids and G₀W₀, it took 0.3 eV off the gap in the median, and up to 1.4."]}, "structure": {"cell": {"a": 9.337, "b": 5.575, "c": 11.199, "beta": 113.72}, "sites": [["Pb", "2a", 0.1831, 0.0864, 0.2078], ["Pb", "2a", 0.3332, 0.5, 0.532], ["Nb", "2a", 0.3455, 0.4773, 0.9252], ["Se", "2a", 0.1143, 0.9751, 0.788], ["Se", "2a", 0.4746, 0.4989, 0.2653], ["Cl", "2a", 0.1772, 0.9989, 0.4608], ["O", "2a", 0.0836, 0.4592, 0.2607], ["O", "2a", 0.1559, 0.2308, 0.886], ["O", "2a", 0.1712, 0.7442, 0.9043], ["O", "2a", 0.3162, 0.4369, 0.1226], ["O", "2a", 0.3285, 0.5112, 0.7617], ["O", "2a", 0.426, 0.7537, 0.3271], ["O", "2a", 0.4318, 0.2799, 0.3616], ["O", "2a", 0.4921, 0.2083, 0.9815]], "relaxed_in": "revPBE", "starting_structure": "a measured one from the Crystallography Open Database", "before_relaxation": {"space_group": "P2_1", "cell": {"a": 8.511, "b": 5.415, "c": 10.73, "beta": 111.75}, "sites": [["Pb", "2a", 0.1832, 0, 0.1984], ["Pb", "2a", 0.3039, 0.458, 0.5168], ["Nb", "2a", 0.341, 0.4547, 0.9334], ["Se", "2a", 0.1165, 0.9561, 0.7982], ["Se", "2a", 0.4852, 0.449, 0.2735], ["Cl", "2a", 0.1339, 0.9346, 0.4528], ["O", "2a", 0.0914, 0.4043, 0.267], ["O", "2a", 0.1236, 0.2253, 0.8846], ["O", "2a", 0.174, 0.7423, 0.9293], ["O", "2a", 0.3194, 0.3875, 0.1291], ["O", "2a", 0.3281, 0.5164, 0.7678], ["O", "2a", 0.4209, 0.701, 0.3358], ["O", "2a", 0.44, 0.2256, 0.3682], ["O", "2a", 0.4679, 0.1475, 0.9633]]}}, "values": {"volume_Å3_per_atom": 19.06, "density_g_per_cm3": 5.16, "formation_energy_eV_per_atom": -1.323, "band_gap_eV": 2.5, "least_direct_gap_eV": 2.56, "magnetic_order": "none"}, "measured": ["Measured at an unlisted temperature: a = 8.511 Å, b = 5.415 Å, c = 10.730 Å and β = 111.75° (Cao et al., Chemical Communications, 2013; COD 7109946). The relaxed volume is 16.2% larger. In the measured cell, the relaxed fractional coordinates put the farthest atom 0.37 Å from its measured place."], "notes_on_the_results": {"notes": ["Relaxed Pb₂NbO₂(SeO₃)₂Cl: space group P2_1, 28 atoms in the primitive cell, 19.06 Å³ per atom, 5.16 g/cm³", "Neighbours: Pb1 has 4 O at 2.44 to 2.82 Å and 1 Cl at 2.90 Å [1 more O at 3.15 Å]. Pb2 has 6 O at 2.56 to 3.10 Å and 2 Cl at 3.09 and 3.10 Å. Nb has 6 O at 1.78 to 2.34 Å [NbO₆ octahedron, uneven bonds, angles 74 to 102°]. Se1 and Se2 have 3 O at 1.71 to 1.78 Å [SeO₃ trigonal pyramid]. Cl has 3 Pb (1 at 2.90, 1 at 3.09 and 1 at 3.10 Å). O1 has 1 Se at 1.71 Å and 2 Pb at 2.44 and 3.00 Å. O2 and O3 have 1 Se at 1.74 to 1.75 Å and 1 Nb at 2.14 to 2.15 Å (Se–O–Nb 125 to 128°). O4 has 1 Se at 1.72 Å, 1 Nb at 2.34 Å (Se–O–Nb 118°) and 1 Pb at 2.69 Å. O5 has 1 Nb at 1.78 Å and 1 Pb at 2.59 Å (Nb–O–Pb 171°). O6 has 1 Se at 1.72 Å and 2 Pb at 2.56 and 2.82 Å. O7 has 1 Se at 1.78 Å and 3 Pb (1 at 2.51, 1 at 2.56 and 1 at 2.72 Å). O8 has 2 Nb at 1.94 and 1.96 Å (167° apart). The shortest Nb–Nb distance is 3.87 Å.", "Formation energy: −1.323 eV per atom, from fcc Pb (space group Fm-3m), bcc Nb (space group Im-3m), trigonal Se (space group P3_121), Cl₂ molecules and O₂ molecules.", "Magnetism: no moments survive from a start with parallel spins.", "Band gap (revPBE): 2.50 eV, indirect, from a point near k = (0.01, 0.35, 0.49) to Γ. The least direct gap is 2.56 eV, at the zone-boundary point k = (0, 0, 0.5). Spin–orbit coupling, which is left out, may narrow this gap. In our tests on 186 insulators with lead, pooled over methods from PBE and r²SCAN to hybrids and G₀W₀, it took 0.3 eV off the gap in the median, and up to 1.4. Here k is in the reciprocal axes of the conventional cell."]}, "run_times": {"this_calculation": ["The learned potential PET-MAD, first guess at the structure, which DFT may not use (28 atoms): 14 s on 4 vCPUs (AMD EPYC).", "revPBE single point (28 atoms, 24 k-points, spin-polarised): 31 s on 4 vCPUs (AMD EPYC).", "revPBE relaxation, 3 runs (28 atoms): from 12 s (24 k-points, 5 steps) to 42 s (24 k-points, 12 steps) on 16 vCPUs, summing to 81 s.", "revPBE single point with band energies, 2 runs (28 atoms, 24 k-points): 21 s (bands at 36 k-points) and 38 s (bands at 56 k-points) on 16 vCPUs (Intel Xeon).", "revPBE single point with band energies (28 atoms, 24 k-points, bands at 15 k-points): 25 s on 4 vCPUs (AMD EPYC).", "Together these used 42 vCPU-minutes."]}}